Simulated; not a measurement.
{"series": "Decomposition of MCl5 in the gas", "what_changes": "the metal M", "about": "These values are gathered from the members' own records, and the series may have further members that aren't given here. A pair of members is compared in the methods that have both. The methods disagree on it if two put it in opposite orders, each by more than any stated margin, and it's otherwise too close to tell if one is within that margin. Signs are counted likewise. A percentage is null where the mean size is within the margin. Agreement between methods doesn't show that they're right.", "quantities": [{"quantity": "log10 of the forward rate per second of the first step of decomposition, or of a ceiling on it, at 300 °C", "methods_and_checks": ["Single points in Gaussian bases in the DFT code, on PBE0-D3(BJ) structures, for the single steps that a search with the learned potential OrbMol-v2 found likeliest. Saddles have transition-state theory's rates, and bonds that break without one a ceiling, from rejoining at every collision. The rates are for 10 Pa of the vapour in 100 Pa of N2, and are forward ones alone, so less is lost where the products rejoin. Surfaces, chains and routes of several steps aren't counted, and can be far faster. Against 5 measured rates of silanes' and aluminium alkyls' eliminations at high pressure, the rates were off by a mean factor of 18.1 in ωB97M-V, 19.8 in PBE0-D3(BJ) and 86.0 in r²SCAN-D4. As free-energy barriers, in ωB97M-V, 8 differences between them of over 0.2 eV (0.68 on average) were 29% off, and 100% had the right sign. So ωB97M-V missed our pass mark (tenfold, with differences under 50% off and 85% right in sign). No transition metal's rate was checked, nor the slowing at low pressure."], "members": [{"member": "NbCl5", "note": "In ωB97M-V at 300 °C the fastest is NbCl5 → NbCl4 + Cl, which has only a ceiling. Each channel is weighted by the share of the formula units that are in its reactant.", "ωB97M-V": -7.1, "PBE0-D3(BJ)": -8.3, "r²SCAN-D4": -10.3, "ωB97M(2)": -8.3, "CCSD(T)": -7.7}, {"member": "MoCl5", "note": "In ωB97M-V at 300 °C the fastest is MoCl5 → MoCl4 + Cl, which has only a ceiling. Each channel is weighted by the share of the formula units that are in its reactant. Its own record has doubts.", "ωB97M-V": 0.4, "PBE0-D3(BJ)": -0.8, "r²SCAN-D4": -2.4, "ωB97M(2)": -1.0, "CCSD(T)": -0.3}, {"member": "TaCl5", "note": "In ωB97M-V at 300 °C the fastest is TaCl5 → TaCl4 + Cl, which has only a ceiling. Each channel is weighted by the share of the formula units that are in its reactant.", "ωB97M-V": -13.6, "PBE0-D3(BJ)": -14.6, "r²SCAN-D4": -15.7, "ωB97M(2)": -14.5, "CCSD(T)": -14.1}, {"member": "WCl5", "note": "In ωB97M-V at 300 °C the fastest is WCl5 → WCl4 + Cl, which has only a ceiling. Each channel is weighted by the share of the formula units that are in its reactant. Its own record has doubts.", "ωB97M-V": -6.5, "PBE0-D3(BJ)": -7.7, "r²SCAN-D4": -8.8, "ωB97M(2)": -7.9, "CCSD(T)": -6.9}], "agreement": {"margin": 0.5, "all methods": {"on_each_member's_sign": {"agree": 3, "disagree": 0, "too_close_to_tell": 1}, "on_each_pair's_order": {"agree": 5, "disagree": 0, "too_close_to_tell": 1}}, "PBE0-D3(BJ) against ωB97M-V": {"on_each_member's_sign": {"agree": 3, "disagree": 0, "too_close_to_tell": 1}, "on_each_pair's_order": {"agree": 6, "disagree": 0}, "mean_difference": -1.15, "mean_absolute_difference_as_percent_of_the_mean_size": 16.7, "mean_absolute_difference_in_changes_between_members_as_percent_of_their_mean_size": 1.4}, "r²SCAN-D4 against ωB97M-V": {"on_each_member's_sign": {"agree": 3, "disagree": 0, "too_close_to_tell": 1}, "on_each_pair's_order": {"agree": 6, "disagree": 0}, "mean_difference": -2.6, "mean_absolute_difference_as_percent_of_the_mean_size": 37.7, "mean_absolute_difference_in_changes_between_members_as_percent_of_their_mean_size": 8.9}, "ωB97M(2) against ωB97M-V": {"on_each_member's_sign": {"agree": 3, "disagree": 0, "too_close_to_tell": 1}, "on_each_pair's_order": {"agree": 5, "disagree": 0, "too_close_to_tell": 1}, "mean_difference": -1.23, "mean_absolute_difference_as_percent_of_the_mean_size": 17.8, "mean_absolute_difference_in_changes_between_members_as_percent_of_their_mean_size": 4.0}, "CCSD(T) against ωB97M-V": {"on_each_member's_sign": {"agree": 3, "disagree": 0, "too_close_to_tell": 1}, "on_each_pair's_order": {"agree": 6, "disagree": 0}, "mean_difference": -0.55, "mean_absolute_difference_as_percent_of_the_mean_size": 8.0, "mean_absolute_difference_in_changes_between_members_as_percent_of_their_mean_size": 2.3}}}]}